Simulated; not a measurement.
{"material": "amorphous SiO₂/largely crystalline HfO₂ with an oxide layer of 50% Dy and 50% Sr", "family": "dipole layers between amorphous silica and largely crystalline hafnia", "design": {"dopant": "Dy", "codopant": "Sr", "share": 50}, "added_cations_1e14_per_cm2": {"Dy": 3.63, "Sr": 3.63}, "method": "Learned potentials made this structure. NEP89 quenched the two films, and PET-MAD relaxed them, and then, with every mass set to 25 u, melted the middle of the stack at 5000 K, held it at 3200 K for 4.5 ps, cooled it to 1400 K in 9 ps and then to 100 K, and relaxed it. r²SCAN in our DFT code at 500 eV (PAW, Γ point, dipole correction) then relaxed it for up to 12 steps, towards 0.12 eV/Å. Atoms tagged 0 stayed where the potentials put them, and those tagged 2 moved as one body. The undoped stacks' and crystalline oxides' values were calculated beforehand in our DFT code, with the same PAW files. A threshold shift is the vacuum step of a blank, which is the same stack with a layer of HfO₂, less this stack's. The learned potential is poor for open 4f shells, so it melted Y in place of Dy, and only the DFT relaxation tells the two apart. There Dy is trivalent, with its 4f electrons held in the core, so their levels are left out of the gap.", "check_against_measurements": "This method missed its check: for six elements, differences between mean shifts were 0.32 V off, where 0.25 was allowed and predicting no change gives 0.44. That supports a large change's direction, and not its size. The other quantities are unchecked. Measured with Dy alone, in other stacks: about −0.25 V from a 1 nm cap, of which an unknown share reached the interface (Van Elshocht et al., Journal of Vacuum Science and Technology B 27, 209, 2009). Measured with Sr alone, in other stacks: the most negative of five caps of unknown dose (Kirsch et al., Applied Physics Letters, 2008), whose shifts were 0.25 to 0.6 V in size (Sivasubramani et al., VLSI Symposium 2007).", "limits": "There is no silicon channel, gate metal or fixed charge, and the layer was put at the interface by hand. The potentials have no explicit long-range electrostatics. PET-MAD's energies favour large dipoles more than r²SCAN's do, so it probably exaggerates differences between layers. The slab's free faces can set its gap. The melt's height is fixed by an assumed volume for each oxide, which the added thickness mostly repeats.", "note": "This is one small glass. Its step scatters from glass to glass by 0.6 to 1.2 V, depending on the layer, so only the mean of many is a prediction. A state's shares are as our DFT code divides it among the atoms, and another division would give other shares.", "caution": "Some of these results are doubtful; see the notes after them.", "zero_of_the_shifts": "The blank only adds HfO₂ to HfO₂, which should shift nothing, yet its vacuum step lies 0.26 ± 0.05 V from that of the stack with no layer, for an unknown cause. So the zero of these shifts is unsure by about that much, and those from the blank were mostly more negative than the measured ones.", "threshold_shift_of_all_cells_V": {"mean": -0.905, "standard_error": 0.085, "cells": 127, "mean_from_the_stack_with_no_layer": -0.65}, "r2SCAN": {"vacuum_step_hafnia_less_silica_eV": -0.929, "slab_gap_eV": 3.984, "highest_filled_state_shares": {"Si": 0.0, "O": 0.95, "Hf": 0.04, "Sr": 0.0, "Dy": 0.0}, "lowest_empty_state_shares": {"Si": 0.02, "O": 0.51, "Hf": 0.42, "Sr": 0.03, "Dy": 0.03}, "threshold_shift_V": -0.672, "largest_force_left_eV_per_angstrom": 0.114, "dopants": {"Dy": {"effective_coordination_number": 5.3, "oxygen_bond_angstrom": 2.265, "share_of_its_oxygens_on_Si": 0.32, "share_of_its_oxygens_on_Hf": 0.74}, "Sr": {"effective_coordination_number": 5.27, "oxygen_bond_angstrom": 2.526, "share_of_its_oxygens_on_Si": 0.59, "share_of_its_oxygens_on_Hf": 0.5}}, "Si_O_Si_bridges": 41, "oxygens_on_one_Si": 14, "O_O_bonds": 0}, "structure_from_the_learned_potentials": {"cell_angstrom": [10.5, 10.5, 29.0], "elements": "Si Si Si Si O Si O O O O O O O O Si O Si O O O O Si Si O Si O Si Si O Si O Si O O Si O O Si Si O Si O O O Si O Si O O O O O O O O Si O O O Si O O O O O O Si O O O Si O O O O Hf Hf Hf O O Hf O Hf O Hf O O Hf O O Hf Hf O O Hf Hf O O Hf Hf O O O O Hf O O Hf O Hf O O Hf O O O O O O O Hf O O O O Hf Hf O O O O O Hf Hf O O O O O O O O Hf Hf O O Sr O Sr Dy O O O Dy Sr Dy O O O Sr Dy O", "tags": "101101010100101010011001100100000010100100011100110111110010110101011110122222222111122111122121111111221112212121212212111211212211122212122222111111111111111111", "positions_angstrom": [[6.395, 0.709, 16.796], [0.029, 0.477, 6.182], [5.498, 1.167, 10.977], [1.407, 0.945, 9.857], [0.359, 4.674, 5.542], [10.252, 3.454, 10.586], [9.82, 3.483, 7.564], [9.376, 0.159, 12.065], [0.684, 6.24, 7.752], [6.971, 0.654, 11.475], [0.181, 1.954, 5.53], [3.672, 9.9, 7.834], [10.068, 7.258, 10.238], [10.15, 7.222, 5.553], [4.835, 3.732, 9.456], [7.643, 7.976, 5.631], [10.324, 6.049, 9.14], [6.54, 6.491, 7.429], [8.519, 3.264, 5.262], [4.891, 10.475, 10.056], [1.941, 8.03, 12.374], [5.299, 6.483, 8.441], [2.772, 0.63, 7.232], [4.811, 1.548, 12.374], [8.153, 10.112, 11.159], [7.267, 3.893, 7.484], [9.726, 9.904, 8.702], [3.81, 4.607, 11.945], [4.418, 3.445, 7.933], [9.18, 8.419, 6.058], [9.658, 9.838, 5.382], [4.358, 3.107, 6.362], [4.987, 6.878, 5.35], [2.139, 1.494, 8.46], [9.062, 7.299, 11.553], [1.559, 10.446, 6.39], [7.781, 1.438, 16.948], [0.732, 6.16, 6.122], [6.57, 6.749, 5.841], [5.287, 8.002, 9.052], [3.713, 6.039, 6.013], [9.44, 8.628, 7.677], [3.912, 6.239, 7.617], [5.78, 2.529, 10.063], [4.22, 9.241, 9.231], [3.577, 6.173, 11.566], [8.556, 4.02, 8.439], [9.779, 0.637, 7.626], [9.125, 8.058, 16.925], [9.906, 7.872, 12.845], [2.232, 6.563, 5.62], [0.294, 2.092, 10.019], [5.531, 5.241, 9.489], [7.924, 9.494, 14.508], [8.664, 3.399, 9.959], [0.875, 7.911, 13.571], [7.074, 5.351, 5.191], [8.817, 5.601, 8.762], [10.184, 3.453, 12.196], [9.993, 3.36, 5.953], [0.465, 4.798, 9.993], [2.22, 0.801, 11.194], [3.708, 4.437, 5.665], [0.613, 10.013, 9.511], [3.584, 1.677, 6.274], [5.316, 4.5, 12.603], [7.146, 3.866, 5.859], [3.619, 3.83, 10.522], [3.056, 8.458, 10.079], [8.425, 10.148, 9.59], [3.297, 7.764, 11.536], [5.812, 2.971, 5.629], [9.464, 10.065, 18.516], [0.635, 6.693, 23.756], [7.638, 6.692, 23.749], [4.138, 0.074, 22.279], [5.887, 2.738, 23.379], [7.637, 0.076, 22.28], [5.887, 4.209, 21.987], [9.389, 6.737, 21.794], [9.386, 2.738, 23.386], [1.142, 8.334, 19.378], [9.617, 10.319, 13.952], [7.361, 8.156, 19.452], [7.481, 8.192, 15.852], [5.888, 6.736, 21.794], [9.388, 4.209, 21.995], [6.752, 5.097, 16.004], [0.586, 4.848, 20.194], [4.294, 5.444, 20.085], [3.548, 0.564, 16.458], [7.638, 5.324, 22.276], [7.633, 3.886, 23.807], [5.722, 7.144, 15.354], [0.638, 5.326, 22.282], [9.311, 1.251, 19.551], [4.169, 10.332, 20.164], [6.536, 9.576, 17.142], [9.081, 2.862, 16.238], [2.186, 10.026, 19.596], [2.763, 6.412, 17.364], [2.868, 3.952, 13.09], [2.384, 1.489, 21.797], [2.386, 9.462, 21.995], [9.44, 8.188, 18.913], [10.169, 6.273, 18.383], [2.806, 1.636, 14.921], [0.635, 0.076, 22.282], [5.889, 1.486, 21.796], [5.983, 6.526, 19.633], [2.383, 6.74, 21.798], [9.95, 1.565, 14.756], [4.137, 5.324, 22.278], [5.991, 6.121, 17.667], [4.139, 6.691, 23.752], [2.337, 0.542, 17.958], [9.386, 9.46, 21.99], [4.138, 3.884, 23.805], [3.663, 9.176, 16.11], [5.888, 9.458, 21.99], [5.963, 9.748, 19.301], [0.637, 0.501, 20.245], [7.588, 5.393, 20.069], [0.636, 1.443, 23.757], [8.138, 2.898, 19.825], [9.317, 4.445, 19.241], [2.387, 2.738, 23.382], [7.456, 0.308, 20.11], [7.636, 9.134, 23.807], [0.634, 9.136, 23.808], [7.61, 3.533, 14.918], [10.003, 2.696, 18.17], [4.319, 7.406, 16.908], [2.386, 7.988, 23.383], [4.138, 9.133, 23.806], [0.637, 3.886, 23.809], [8.141, 6.404, 15.124], [7.637, 1.443, 23.756], [5.311, 0.964, 18.039], [4.136, 1.442, 23.751], [2.387, 4.21, 21.993], [9.386, 1.489, 21.8], [5.887, 7.986, 23.379], [9.386, 7.987, 23.38], [0.089, 4.054, 15.513], [8.349, 4.552, 17.265], [7.691, 3.678, 12.318], [8.237, 5.986, 11.88], [3.112, 10.357, 13.055], [2.056, 6.259, 19.413], [7.901, 8.515, 11.476], [0.87, 9.435, 14.217], [1.056, 6.791, 14.654], [10.171, 6.12, 16.163], [5.819, 2.886, 19.804], [4.668, 2.872, 14.214], [4.482, 8.512, 12.296], [5.436, 1.051, 15.536], [4.707, 8.099, 18.816], [6.149, 6.958, 12.798], [1.034, 3.048, 13.908], [5.035, 4.229, 15.766]]}, "structure_after_r2SCAN": {"cell_angstrom": [10.5, 10.5, 29.0], "elements": "Si Si Si Si O Si O O O O O O O O Si O Si O O O O Si Si O Si O Si Si O Si O Si O O Si O O Si Si O Si O O O Si O Si O O O O O O O O Si O O O Si O O O O O O Si O O O Si O O O O Hf Hf Hf O O Hf O Hf O Hf O O Hf O O Hf Hf O O Hf Hf O O Hf Hf O O O O Hf O O Hf O Hf O O Hf O O O O O O O Hf O O O O Hf Hf O O O O O Hf Hf O O O O O O O O Hf Hf O O Sr O Sr Dy O O O Dy Sr Dy O O O Sr Dy O", "tags": "101101010100101010011001100100000010100100011100110111110010110101011110122222222111122111122121111111221112212121212212111211212211122212122222111111111111111111", "positions_angstrom": [[5.916, 0.869, 16.636], [0.029, 0.477, 6.182], [5.408, 1.181, 10.973], [1.419, 0.947, 9.862], [0.359, 4.674, 5.542], [10.207, 3.464, 10.61], [9.82, 3.483, 7.564], [9.281, 0.184, 12.06], [0.684, 6.24, 7.752], [6.903, 0.693, 11.43], [0.181, 1.954, 5.53], [3.672, 9.9, 7.834], [10.028, 7.294, 10.196], [10.15, 7.222, 5.553], [4.765, 3.765, 9.46], [7.643, 7.976, 5.631], [10.318, 6.058, 9.138], [6.54, 6.491, 7.429], [8.519, 3.264, 5.262], [4.863, 10.476, 10.039], [1.798, 8.163, 12.4], [5.299, 6.483, 8.441], [2.772, 0.63, 7.232], [4.728, 1.581, 12.361], [8.08, 10.15, 11.113], [7.267, 3.893, 7.484], [9.726, 9.904, 8.702], [3.588, 4.706, 11.867], [4.418, 3.445, 7.933], [9.18, 8.419, 6.058], [9.658, 9.838, 5.382], [4.358, 3.107, 6.362], [4.987, 6.878, 5.35], [2.139, 1.494, 8.46], [8.946, 7.32, 11.451], [1.559, 10.446, 6.39], [7.267, 1.656, 16.864], [0.732, 6.16, 6.122], [6.57, 6.749, 5.841], [5.244, 7.989, 9.084], [3.713, 6.039, 6.013], [9.44, 8.628, 7.677], [3.912, 6.239, 7.617], [5.695, 2.574, 10.098], [4.178, 9.24, 9.238], [3.329, 6.257, 11.479], [8.556, 4.02, 8.439], [9.779, 0.637, 7.626], [8.519, 8.221, 16.778], [9.734, 7.867, 12.771], [2.232, 6.563, 5.62], [0.34, 2.117, 10.107], [5.508, 5.252, 9.503], [7.604, 9.674, 14.343], [8.648, 3.367, 9.934], [0.66, 8.013, 13.537], [7.074, 5.351, 5.191], [8.817, 5.601, 8.762], [10.02, 3.497, 12.206], [9.993, 3.36, 5.953], [0.425, 4.814, 10.026], [2.305, 0.737, 11.132], [3.708, 4.437, 5.665], [0.594, 10.032, 9.526], [3.584, 1.677, 6.274], [5.09, 4.613, 12.542], [7.146, 3.866, 5.859], [3.493, 3.901, 10.448], [2.95, 8.497, 10.02], [8.414, 10.205, 9.556], [3.116, 7.858, 11.507], [5.812, 2.971, 5.629], [8.843, 10.23, 18.35], [-0.014, 6.954, 23.524], [6.99, 6.954, 23.517], [3.489, 0.335, 22.046], [5.238, 3.0, 23.147], [6.989, 0.337, 22.048], [5.239, 4.47, 21.754], [8.741, 6.999, 21.561], [8.738, 2.999, 23.153], [0.513, 8.544, 19.219], [9.363, 10.465, 13.97], [6.744, 8.378, 19.326], [6.957, 8.403, 15.637], [5.24, 6.998, 21.561], [8.74, 4.47, 21.762], [6.223, 5.313, 15.838], [-0.026, 5.061, 19.992], [3.653, 5.69, 19.864], [3.082, 0.752, 16.357], [6.989, 5.585, 22.044], [6.985, 4.147, 23.574], [5.217, 7.288, 15.163], [-0.011, 5.587, 22.049], [8.671, 1.47, 19.312], [3.522, 10.57, 19.93], [6.054, 9.755, 16.988], [8.579, 3.07, 16.07], [1.539, 10.245, 19.392], [2.218, 6.622, 17.176], [2.63, 4.057, 12.996], [1.736, 1.75, 21.564], [1.738, 9.723, 21.763], [8.831, 8.368, 18.773], [9.622, 6.484, 18.194], [2.438, 1.85, 14.814], [-0.013, 0.337, 22.049], [5.241, 1.747, 21.564], [5.362, 6.761, 19.429], [1.735, 7.001, 21.566], [9.579, 1.754, 14.715], [3.489, 5.586, 22.045], [5.434, 6.332, 17.477], [3.49, 6.952, 23.519], [1.709, 0.671, 17.7], [8.738, 9.722, 21.758], [3.49, 4.145, 23.572], [3.215, 9.389, 15.883], [5.24, 9.719, 21.757], [5.346, 9.956, 19.148], [0.004, 0.75, 20.006], [6.968, 5.627, 19.848], [-0.012, 1.705, 23.524], [7.504, 3.125, 19.573], [8.712, 4.671, 19.05], [1.739, 2.999, 23.149], [6.822, 0.554, 19.892], [6.987, 9.396, 23.574], [-0.014, 9.397, 23.575], [7.083, 3.684, 14.739], [9.442, 2.922, 18.0], [3.773, 7.587, 16.699], [1.738, 8.25, 23.151], [3.489, 9.394, 23.573], [-0.011, 4.147, 23.577], [7.637, 6.615, 14.88], [6.989, 1.704, 23.523], [4.749, 1.148, 17.816], [3.488, 1.703, 23.518], [1.739, 4.472, 21.76], [8.738, 1.75, 21.567], [5.239, 8.248, 23.147], [8.738, 8.248, 23.147], [-0.414, 4.276, 15.416], [7.823, 4.794, 17.055], [7.485, 3.704, 12.2], [8.101, 6.005, 11.713], [3.033, 10.408, 13.127], [1.447, 6.473, 19.207], [7.797, 8.548, 11.36], [0.582, 9.525, 14.208], [0.779, 6.889, 14.63], [9.645, 6.349, 15.981], [5.194, 3.156, 19.557], [4.436, 3.0, 14.121], [4.337, 8.569, 12.241], [5.024, 1.139, 15.325], [4.116, 8.322, 18.59], [6.022, 7.001, 12.609], [0.788, 3.262, 13.974], [4.581, 4.29, 15.786]]}, "notes_on_the_results": {"known_limit": "Where our DFT code holds a lanthanide's 4f shell in the core, it uses pslibrary's PAW files with an added f projector. That projector was set by agreement with VASP, so a repeat in VASP isn't wholly independent. "}, "run_times": ["melt and quench of 2 cells with the learned potential PET-MAD, 64 runs (162 atoms): 2,756 to 5,917 s each on 4 vCPUs (AMD EPYC, Intel Xeon).", "r²SCAN relaxation in our DFT code, 128 runs (162 atoms): 117 to 657 s each on 16 vCPUs (AMD EPYC, Intel Xeon).", "HSE06 single point in our DFT code, 3 runs (162 atoms): 577 to 1,061 s each on 16 vCPUs (AMD EPYC, Intel Xeon)."]}